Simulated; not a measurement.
{"formula": "AuRu(SO4)2", "space_group": "P-1", "property": "band gap", "method": {"name": "HSE06, without phonons or spin–orbit coupling", "program": "dft", "known_error": "In our one test on a magnet of a 4d or 5d metal HSE06's gap was about 2 eV wider than the measured one, and in 44 magnetic insulators of 3d metals it missed by 0.7 eV on average."}, "notes": ["Whether the gap is direct is judged in the zone of the magnetic cell, which is twice as large as the crystal's primitive cell and folds its bands.", "Spin–orbit coupling, which is left out, may change this gap.", "An atomic sphere holds only a third to three quarters of a 4d or 5d ion's spin.", "The remaining notes are on the crystal's structure and ground state.", "The magnetic orders were compared without spin–orbit coupling, which is strong on Ru, and can change which is lowest.", "r²SCAN can choose the wrong magnetic order, or give one to a crystal that really has none."], "structure": {"cell": {"a": 4.834, "b": 4.847, "c": 7.838, "alpha": 89.29, "beta": 83.95, "gamma": 65.1}, "sites": [["Au", "1a", 0, 0, 0], ["Ru", "1g", 0, 0.5, 0.5], ["S", "2i", 0.4021, 0.8512, 0.3053], ["O", "2i", 0.2562, 0.748, 0.4498], ["O", "2i", 0.2586, 0.2806, 0.6883], ["O", "2i", 0.287, 0.1898, 0.3173], ["O", "2i", 0.3605, 0.7591, 0.1345]], "relaxed_in": "r²SCAN", "starting_structure": "a calculated one from the Alexandria database"}, "values": {"band_gap_eV": 2.37, "gap_type": "indirect, but nearly direct", "least_direct_gap_eV": 2.39, "band_gap_with_spin_orbit_eV": null, "sizes_of_the_largest_moments_within_atomic_spheres_μB": {"Ru": 0.64}}, "ground_state": {"method": "r²SCAN", "program": "dft", "energy_above_hull_meV_per_atom": 33, "band_gap_eV": 0.76, "band_gap_with_spin_orbit_eV": 0.75, "magnetic_order": "antiferromagnetic"}, "notes_on_the_results": {"notes": ["HSE06 with spin–orbit coupling isn't set up here for magnets. The change that the coupling makes in r²SCAN would leave a gap of 2.36 eV, but what it does to this partly filled shell there needn't hold in HSE06.", "The remaining notes are on the crystal's structure and ground state.", "The crystal's relaxation began in space group C2/m with 12 atoms in the primitive cell, and didn't keep that symmetry."]}, "run_times": {"this_property": ["HSE06 single point with band energies (24 atoms, 30 k-points, bands at 6 k-points, spin-polarised): 93 s on 16 vCPUs (AMD EPYC)."]}}